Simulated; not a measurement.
{"formula": "Ba2Ag3P4", "space_group": "Ibam", "property": "band gap", "method": {"name": "HSE06, without phonons or spin–orbit coupling", "program": "dft", "known_error": "In our tests HSE06 closed several narrow gaps, of up to 0.3 eV, and an optical one of 0.75 eV. A zero can also be false where the real crystal has a lower symmetry."}, "values": {"band_gap_eV": 0.0}, "structure": {"cell": {"a": 9.874, "b": 12.988, "c": 6.45}, "sites": [["Ba", "8j", 0.2038, 0.3897, 0], ["Ag", "4a", 0, 0, 0.25], ["Ag", "8g", 0, 0.2251, 0.25], ["P", "8j", 0.1321, 0.6455, 0], ["P", "8j", 0.1487, 0.1219, 0]], "relaxed_in": "r²SCAN", "starting_structure": "a guess, made by putting other elements into another crystal's structure, and relaxing or resizing it with learned potentials"}, "ground_state": {"method": "r²SCAN", "program": "dft", "energy_above_hull_meV_per_atom": 27, "band_gap_eV": 0.0, "magnetic_order": "none"}, "run_times": {"this_property": ["HSE06 single point with band energies (18 atoms, 45 k-points, bands at 10 k-points): 49 s on 16 vCPUs (AMD EPYC)."]}}